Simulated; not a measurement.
{"formula": "Cd2TeS", "space_group": "P-4m2", "property": "quasiparticle band gap", "method": {"name": "G₀W₀ from r²SCAN, without phonons or spin–orbit coupling, but for the values that name the coupling", "program": "dft", "known_error": "In our tests on 16 semiconductors with heavy atoms, none an oxide, G₀W₀ from r²SCAN missed the measured band gap by 0.2 eV on average without spin–orbit coupling, and by 0.13 with it."}, "notes": ["For the gap with spin–orbit coupling, each band edge is moved as the coupling moves it in r²SCAN.", "The DFT code gives the quasiparticle levels, and our own scripts extrapolate them in plane waves and k-points and interpolate them onto a denser mesh of k-points."], "caution": "The crystal's structure or ground state is in some doubt; see the notes after the results.", "structure": {"cell": {"a": 4.388, "c": 6.136}, "sites": [["Cd", "2g", 0, 0.5, 0.2806], ["Te", "1a", 0, 0, 0], ["S", "1c", 0.5, 0.5, 0.5]], "relaxed_in": "r²SCAN+rVV10", "starting_structure": "a calculated one from the Open Quantum Materials Database"}, "values": {"band_gap_eV": 1.64, "gap_type": "direct", "valence_top_at": "Γ", "conduction_bottom_at": "Γ", "least_direct_gap_eV": 1.64, "numerical_error_eV": 0.07, "quasiparticle_weight_at_valence_top": 0.77, "quasiparticle_weight_at_conduction_bottom": 0.79, "gap_between_the_same_states_in_r²SCAN_eV": 0.96, "gap_between_the_same_states_with_bare_exchange_eV": 6.4, "band_gap_with_spin_orbit_eV": 1.44, "least_direct_gap_with_spin_orbit_eV": 1.44}, "ground_state": {"method": "r²SCAN+rVV10", "program": "dft", "energy_above_hull_meV_per_atom": 39, "band_gap_eV": 0.91, "band_gap_with_spin_orbit_eV": 0.71, "magnetic_order": "none"}, "notes_on_the_results": {"notes": ["G₀W₀ starts from r²SCAN without rVV10, whose gap on this structure is 0.96 eV.", "On 128 k-points, with the screening and the empty bands cut off at 100 eV, G₀W₀'s gap is an unconverged 1.45 eV. Extrapolating the mesh, from 64 and 128 points, changes that by +0.05 eV. Extrapolating the basis, by runs with harder PAW files and cutoffs of up to 400 eV on a coarser mesh, and by a remainder that is fitted to higher cutoffs in small cells, changes it by +0.14 eV. The numerical error is about ±0.07 eV, mostly from the basis.", "The remaining notes are on the crystal's structure and ground state.", "Another structure of this formula, one from Alexandria in space group I-42d, lies 19 meV per atom below the crystal."]}, "run_times": {"this_property": ["G₀W₀@r²SCAN quasiparticle energies with their ground state, 5 runs (4 atoms): from 6 s (4 k-points, 299 bands, 100 eV screening cutoff) to 92 s (4 k-points, 2,177 bands, 400 eV screening cutoff) on 4 vCPUs (AMD EPYC), summing to 2.6 min.", "G₀W₀@r²SCAN quasiparticle energies with their ground state (4 atoms, 128 k-points, 299 bands, 100 eV screening cutoff): 11 s on 16 vCPUs (AMD EPYC).", "r²SCAN+rVV10 single point with band energies (4 atoms, 245 k-points, bands at 17 k-points): 9 s on 4 vCPUs (AMD EPYC).", "r²SCAN single point, 2 runs (4 atoms): 5 s (72 k-points) and 9 s (300 k-points) on 4 vCPUs (AMD EPYC).", "r²SCAN single point with band energies, 2 runs (4 atoms, 245 k-points): 7 s (bands at 3 k-points) and 11 s (bands at 100 k-points) on 4 vCPUs (AMD EPYC).", "r²SCAN+SOC single point with band energies (4 atoms, 108 k-points, with a search for the band edges over many further k-points): 5 s on 16 vCPUs (AMD EPYC).", "Together these used 18 vCPU-minutes."]}}